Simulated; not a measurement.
{"formula": "TaCoRu2", "space_group": "P4/mmm", "property": "magnetic ground state among collinear orders", "method": {"name": "r²SCAN", "program": "dft", "known_error": "On metals of V to Ni other than oxides and halides in our tests, it told rightly whether a magnet has a net moment or is an antiferromagnet in 82 of 96, made strong magnets' net moments 14% too large on average, and gave moments to 13 of 22 that have no magnetic order. Its competing phases and elements may have used any of our builds. Put on one zero, their energies agreed within 0.13 meV per atom in nine of ten, but about one magnetic run in fifty ended in another state."}, "notes": ["The moments are spins alone, and a site's is that within a sphere whose radius is about 0.4 of its atom's shortest bond.", "The values with spin–orbit coupling rest on a further run, with no atom moved and the spins started along c. All the others leave it out.", "r²SCAN puts the magnetic metals Cr, Fe and Co too low in energy beside many of their compounds, so one that has been made can seem unstable, most of all where that element is among its competing phases.", "Plain r²SCAN's moments in the antiferromagnetic metals that we tested were about right where the measured ones are large, but 1 to 2 μB too high where those are about 2 μB or less. Plain r²SCAN also gives moments, small or large, to many metals that have no magnetic order."], "caution": "Some of these results are doubtful; see the notes after them.", "structure": {"cell": {"a": 3.845, "c": 3.732}, "sites": [["Ta", "1a", 0, 0, 0], ["Co", "1c", 0.5, 0.5, 0], ["Ru", "2e", 0, 0.5, 0.5]], "relaxed_in": "r²SCAN", "starting_structure": "a calculated one from the Alexandria database"}, "values": {"magnetic_order": "antiferromagnetic", "kind_of_order_is_decided_in_this_method": true, "net_moment_μB_per_formula_unit": 0.0, "site_moments_μB": {"Co": [1.41, -1.41], "Ru": [0.06, -0.06, 0.0]}, "with_spin_orbit": {"sizes_of_spin_moments_μB": {"Co": 1.4}}, "without_it_on_the_same_k_points": {"sizes_of_spin_moments_μB": {"Co": 1.39}}, "list_of_orders": [{"order": "the ground state's order (spins opposed in none of the Co–Co pairs at 3.67 Å and half at 3.89 Å)", "energy_meV_per_magnetic_atom": -5.1}, {"order": "parallel spins", "energy_meV_per_magnetic_atom": 0}, {"order": "spins opposed in none of the Co–Co pairs at 3.67 Å and 1/4 at 3.89 Å", "energy_meV_per_magnetic_atom": 5.9}, {"order": "spins opposed in all of the Co–Co pairs at 3.67 Å and none at 3.89 Å", "energy_meV_per_magnetic_atom": 10.4}]}, "ground_state": {"method": "r²SCAN", "program": "dft", "energy_above_hull_meV_per_atom": 98}, "notes_on_the_results": {"notes": ["By their coarse meshes of k-points, the list's energies can be several meV off.", "Spins are parallel out to 3.73 Å, and opposed in half of the Co–Co pairs at 3.84 Å and in half at 5.36 Å. The spins form alternating (100) layers, 3.8 Å apart.", "This is the lowest state found from nine collinear starts. The list's distances and energies, per Co, are from rougher runs with fewer k-points, on the structure relaxed from parallel spins. With the two compared states relaxed and with the full k-points, this state lies 26 meV per Co below parallel spins. The list leaves out further states, from +14.2 up.", "In its magnetic order, a distortion strains the crystal by up to 0.5%, which is averaged out in the structure that is given."]}}